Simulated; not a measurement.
{"formula": "CsCuF4", "space_group": "I4/mcm", "property": "orbital make-up of the electronic states", "method": {"name": "r²SCAN, with Löwdin's projections of the states", "program": "our DFT code", "known_error": "In our tests on 61 crystals, our DFT code and VASP agreed within 0.05 eV on a centre and 1 point on a share nine times in ten, but another choice of orbitals often changes a share by 10 to 60% of itself, and typically moves a centre by 0.1 eV, or by 0.3 for an early metal's d and 0.7 for a metal's p."}, "notes": ["Our DFT code projects the states on free atoms' orbitals, made orthogonal by Löwdin's method, and our own script averages over energy, so counts and shares are approximate.", "A shell's centre is the mean energy of the middle 80% of its filled states, over all its element's atoms, and its marks are the means around their 10% and 90% points. Its count includes its share of the bonds, so a formally empty shell has one too.", "What a shell has below the lowest energy that is counted, as in the 2s bands of N, O and F, is left out, so its count can be short.", "Energies are from the valence-band top, and states are counted down to −12 eV, or −17 for Cs 5p. A shell may have gaps between its marks, so its centre is a mean and needn't be a level. Weight in a distant band can pull a mark far out, and the centre too.", "The shares of the highest filled and the lowest empty state are means over any states that are degenerate with them. Those within 0.3 eV can differ, since a flatter band nearby can outweigh that state.", "The rest of the states lies in shells that aren't named, such as most elements' outer s, or in no orbital, as between the atoms. Most metals' empty p shells aren't projected on, so their neighbours' counts and shares take in part of that weight.", "The empty d shell of Cs isn't projected on, so the other atoms' shares take in part of that weight.", "These states are calculated without spin–orbit coupling, which would split Cs 5p.", "The remaining notes are on the crystal's structure and ground state.", "A real form can lie above another if it is made at high pressure or temperature. DFT can also misrank two forms, as r²SCAN puts rutile above anatase, and hcp Co above bcc.", "In our tests on oxides and fluorides of Cu or Ag that is beyond divalent, the gap in r²SCAN was typically 45 to 65% narrower than HSE06's, which may itself be too wide."], "values": {"filled_shells": {"Cs 5p": {"electrons_per_atom": 6.0, "centre_eV": -4.29, "lower_mark_eV": -5.0, "upper_mark_eV": -2.7}, "Cu 3d": {"electrons_per_atom": 8.8, "centre_eV": -2.06, "lower_mark_eV": -4.5, "upper_mark_eV": -0.1}, "F 2p": {"electrons_per_atom": 5.6, "centre_eV": -1.84, "lower_mark_eV": -4.4, "upper_mark_eV": -0.3}}, "shares_within_0.3_eV_of_the_valence_band_top_percent": {"F 2p": 56, "Cu 3d": 41, "the rest": 3}, "shares_within_0.3_eV_of_the_conduction_band_bottom_percent": {"F 2p": 50, "Cu 3d": 46, "the rest": 4}, "shares_of_the_highest_filled_state_percent": {"F 2p": 56, "Cu 3d": 38, "the rest": 6}, "shares_of_the_lowest_empty_state_percent": {"F 2p": 49, "Cu 3d": 47, "the rest": 5}}, "structure": {"cell": {"a": 6.203, "c": 12.261}, "sites": [["Cs", "4a", 0, 0, 0.25], ["Cu", "4d", 0, 0.5, 0], ["F", "16l", 0.1415, 0.6415, 0.1005]], "relaxed_in": "r²SCAN", "starting_structure": "a calculated one from the Materials Project"}, "ground_state": {"method": "r²SCAN", "program": "our DFT code", "energy_above_hull_meV_per_atom": 62, "magnetic_order": "none"}, "notes_on_the_results": {"notes": ["The highest energy at which Cs 5p holds most of the states is −3.49 eV, and the next band begins 0.45 eV above that.", "The remaining notes are on the crystal's structure and ground state.", "The crystal lies 62 meV per atom above another structure of this formula, one from our own calculations in space group P4/mmm."]}, "run_times": {"this_property": ["Our DFT code, r²SCAN single point with density of states (12 atoms, 5×5×5 k-mesh, 10×10×10 k-mesh for the density of states): 13 s on 16 vCPUs (AMD EPYC)."]}}